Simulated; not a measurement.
{"formula": "Fe2AlGe", "space_group": "P4/mmm", "property": "Raman spectrum", "method": {"name": "harmonic modes at Γ, from force constants by displacements in r²SCAN", "program": "The DFT code, with our own scripts for the modes and their symmetries", "known_error": "In our tests on 8 metals, half of 23 measured Raman lines were met within 2.1%, but three were 13 to 15% off."}, "notes": ["Scattering by magnons is left out.", "The k-points can move a metal's low modes far: in our tests a denser mesh raised one by half in one metal, and made a large imaginary one real in another.", "The remaining notes are on the crystal's structure and ground state.", "r²SCAN puts the magnetic metals Cr, Fe and Co too low in energy beside many of their compounds, so one that has been made can seem unstable, most of all where that element is among its competing phases.", "r²SCAN can give a metal moments that are too large, or that the real one lacks, and can choose the wrong order."], "caution": "Some of these results are doubtful; see the notes after them.", "values": {"lines_allowed_by_symmetry": 0, "strongest_line_cm-1": null, "strongest_line_percent_of_area": null, "strongest_line_efficiency_1e-9_per_cm_per_sr": 0, "total_efficiency_1e-9_per_cm_per_sr": 0, "lines": [], "optical_modes_by_where_symmetry_allows_them": {"infrared": "2A2u + 3Eu", "neither Raman nor infrared": "B2u"}}, "structure": {"cell": {"a": 4.04, "c": 3.002}, "sites": [["Fe", "2e", 0, 0.5, 0.5], ["Al", "1a", 0, 0, 0], ["Ge", "1c", 0.5, 0.5, 0]], "relaxed_in": "r²SCAN", "starting_structure": "a calculated one from the Alexandria database"}, "ground_state": {"method": "r²SCAN", "program": "dft", "energy_above_hull_meV_per_atom": 175, "magnetic_order": "antiferromagnetic", "kind_of_order_is_decided_in_this_method": false}, "notes_on_the_results": {"notes": ["There is no first-order Raman line. Weaker scattering by pairs of phonons isn't calculated.", "Its harmonic spectrum, by frozen waves, has a mode of 162i cm⁻¹ at X, so the crystal may distort at 0 K, and all of this is for the undistorted structure. r²SCAN can invent an imaginary mode in a magnetic metal: in our test it gave a stable ferromagnet (hcp Co) a large one, in two programs.", "The remaining notes are on the crystal's structure and ground state.", "The magnetic order is undecided, since a last start reached a state below the one that is given, and no other orders were tried there.", "Relaxed from the opposed order's symmetrised structure and larger moments, the crystal reaches a state with parallel spins that lies 33 meV per Fe below the state that is given."]}, "run_times": {"this_property": ["r²SCAN finite-difference Γ-point phonons with their ground state (4 atoms, 3,840 k-points, spin-polarised): 5.0 min on 16 vCPUs (Intel Xeon)."]}}